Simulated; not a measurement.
{"formula": "LiSr3SbO6", "space_group": "R-3c", "property": "effective masses", "method": {"name": "r²SCAN without spin–orbit coupling or phonons, as the bare bands' conductivity masses, averaged over each edge's carriers at 300 K", "program": "The DFT code and BoltzTraP2 26.3.1", "known_error": "In our tests against HSE06 with spin–orbit coupling, r²SCAN's mean masses were 8% off for the electrons of 12 semiconductors and 13% off for the holes of nine, which were mostly too light."}, "notes": ["A carrier's mass is the harmonic mean over directions.", "The distance to the next band is the least at one k-point, among the states within 0.1 eV of the edge.", "Coordinates of k are in the reciprocal axes of the conventional cell.", "The remaining notes are on the crystal's structure and ground state.", "The gap in r²SCAN is typically 20 to 30% too narrow, by our tests."], "values": {"electron_mass_mₑ": 0.43, "electron_masses_by_direction_mₑ": {"in the ab plane": 0.45, "along c": 0.41}, "electron_density_of_states_mass_mₑ": 0.43, "effective_density_of_conduction_states_at_300_K_per_cm3": 7e+18, "conduction_bottom_at": "Γ", "distance_to_the_next_conduction_band_eV": 1.42, "hole_mass_mₑ": 2.7, "hole_masses_by_direction_mₑ": {"in the ab plane": 3.7, "along c": 1.7}, "hole_density_of_states_mass_mₑ": 5.5, "effective_density_of_valence_states_at_300_K_per_cm3": 3.3e+20, "valence_top_at": "zone-boundary point k = (0.5, 0.5, 0)", "distance_to_the_next_valence_band_eV": 0.0}, "structure": {"cell": {"a": 9.785, "c": 11.204}, "sites": [["Li", "6a", 0, 0, 0.25], ["Sr", "18e", 0.3517, 0, 0.25], ["Sb", "6b", 0, 0, 0], ["O", "36f", 0.0236, 0.1757, 0.3953]], "relaxed_in": "r²SCAN", "starting_structure": "a calculated one from the Materials Project"}, "ground_state": {"method": "r²SCAN", "program": "dft", "energy_above_hull_meV_per_atom": 0, "magnetic_order": "none"}, "run_times": {"this_property": ["r²SCAN single point with band energies, 2 runs (22 atoms, 32 k-points): 12 s (bands at 18 k-points) and 14 s (bands at 28 k-points) on 4 vCPUs (AMD EPYC).", "r²SCAN single point with band energies, 4 runs (22 atoms, 32 k-points): from 17 s (bands at 246 k-points) to 31 s (bands at 320 k-points) on 16 vCPUs (AMD EPYC), summing to 85 s.", "BoltzTraP2, band interpolation and Boltzmann transport (22 atoms, 7 bands, 431 irreducible k-points): 20 s on 4 vCPUs (AMD EPYC).", "Together these used 26 vCPU-minutes."]}}